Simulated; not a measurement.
{"formula": "YAl2N3", "space_group": "Cmc2_1", "property": "large polarons", "method": {"name": "r²SCAN, by Fröhlich's model and Feynman's solution of it, from the band masses, the Born charges and the vibrations at Γ", "program": "dft", "known_error": "In our tests on six simple semiconductors and halides, the electrons' coupling lay within 20% of the value that follows from measurements in five (listed by Devreese, arXiv:cond-mat/0004497) and was half of it in CuCl (whose measured phonon we took from memory), and holes, edges of d or f bands and compounds of Pb, Bi or Po weren't tested."}, "notes": ["Masses are in electron masses, at the polar phonons' energy from each band edge, and α is the Fröhlich coupling. The model leaves out short-range forces, which can trap a carrier whatever its α.", "Here k is in the reciprocal vectors of the cell that is given.", "The remaining notes are on the crystal's structure and ground state.", "The gap in r²SCAN is typically 20 to 30% too narrow, by our tests."], "values": {"electron_frohlich_coupling": 1.29, "electron_polaron_binding_meV": 102, "electron_polaron_mass_m_e": 0.8, "hole_frohlich_coupling": 1.89, "hole_polaron_binding_meV": 151, "hole_polaron_mass_m_e": 2.0, "mean_longitudinal_polar_phonon_meV": 77}, "structure": {"cell": {"a": 10.126, "b": 5.737, "c": 5.126}, "sites": [["Y", "4a", 0, 0.1934, 0], ["Al", "8b", 0.1756, 0.3348, 0.4737], ["N", "4a", 0, 0.2114, 0.5281], ["N", "8b", 0.1942, 0.3622, 0.1092]], "relaxed_in": "r²SCAN", "starting_structure": "a calculated one from the Materials Project"}, "ground_state": {"method": "r²SCAN", "program": "dft", "energy_above_hull_meV_per_atom": 99, "magnetic_order": "none"}, "notes_on_the_results": {"notes": ["ε∞ is 5.05 and ε₀ is 12.7, and 1/ε∞ − 1/ε₀, as a mean over directions, is 0.118. The longitudinal polar modes that screen most lie between 30 and 104 meV. One mean stands for them only roughly.", "Electrons, at Γ: the conductivity mass is 0.62, and α uses ⟨√m⟩² = 0.66. Summed over the polar modes, α is 1.29, and with a mean phonon of 78 meV the length √(ħ/2mω) is 8.6 Å. The polaron is bound by 102 meV, and its mass is 0.80. With the band's anisotropy, the coupling is taken to add to the polaron's mass as α = 1.42 would in a round band. By direction and band, the masses run from about 0.43 to 1.3 or more, so one mass stands for them only roughly.", "Holes, at the zone-boundary point k = (1, 0, 0): the conductivity mass is 1.4, and α uses ⟨√m⟩² = 1.4. Summed over the polar modes, α is 1.89, and with a mean phonon of 78 meV the length √(ħ/2mω) is 5.9 Å. That is only a few atomic spacings, so the model's values are rough. The polaron is bound by 151 meV, and its mass is 2.0."]}, "run_times": {"this_property": ["r²SCAN DFPT Γ-point phonons, permittivity and Born charges with their ground state (12 atoms, 96 k-points, further k-points of its own for the field's response): 20 s on 16 vCPUs (AMD EPYC).", "r²SCAN single point with band energies, 2 runs (12 atoms, 72 k-points, bands at 56 k-points): 16 s each on 4 vCPUs (AMD EPYC).", "Together these used 7.5 vCPU-minutes."]}}